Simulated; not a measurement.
{"formula": "ZnWO4", "space_group": "P2/c", "property": "the band gap in LAK, TASK, mTASK or HLE17, semilocal stand-ins for a hybrid", "method": {"name": "a meta-GGA made for gaps, starting from the crystal as relaxed in r²SCAN", "program": "VASP 6.6.1", "settings": {"functional": "mTASK"}, "run_in": "mTASK", "in_general": "Each meta-GGA is self-consistent on the ground state's structure and magnetic order, without spin–orbit coupling. In our tests against measured gaps, mean errors for s–p semiconductors and wide-gap insulators were: TASK +0.1 and −0.5 eV, mTASK +0.4 and +0.5, LAK −0.2 and −2.4, HLE17 −0.3 and −1.7, and r²SCAN −0.6 and −2.5. All were low for oxides with empty d shells, and TASK averaged −0.7 in oxides and fluorides. VASP gives the levels, and our own scripts find the band edges. Any check in GPAW calls Libxc through a wrapper of our own for LAK and HLE17, and makes some of its PAW files afresh."}, "values": {"band_gap_in_mTASK_in_eV": 3.79, "excess_of_the_least_direct_gap_over_the_band_gap_in_mTASK_in_eV": 0.07}, "structure": {"cell": {"a": 4.675, "b": 5.725, "c": 4.912, "beta": 90.57}, "sites": [["Zn", "2e", 0, 0.1797, 0.25], ["W", "2f", 0.5, 0.683, 0.25], ["O", "4g", 0.2438, 0.124, 0.5969], ["O", "4g", 0.2832, 0.394, 0.0635]], "relaxed_in": "r²SCAN", "starting_structure": "a measured one from the Crystallography Open Database"}, "notes_on_the_results": {"notes": ["Band gap in mTASK, by VASP, on the structure that r²SCAN gave: 3.79 eV, indirect, from a point near k = (0.02, 0.15, 0.3) to the zone-boundary point k = (0, 0.5, 0). The least direct gap is 3.87 eV, at the zone-boundary point k = (0, 0.5, 0). Here k is in the reciprocal axes of the conventional cell.", "Band gap in r²SCAN itself, by our DFT code in the ground state: 3.29 eV, indirect, from a point near k = (0.01, 0.17, 0.28) to the zone-boundary point k = (0, 0.5, 0)."]}, "run_times": {"this_calculation": ["VASP, mTASK ground state and band-edge search (12 atoms, 72 k-points): 5.1 min on 16 vCPUs (Intel Xeon)."]}}